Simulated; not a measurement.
{"formula": "NaLi2NpBr8", "space_group": "P-1", "property": "Bader charges", "method": {"name": "r²SCAN+U (U = 1 eV on Np), with Bader's analysis of the density", "program": "our DFT code", "known_error": "In our tests on over 100 crystals, our DFT code's and VASP's mean charges of an element differed by 0.01 e in the median, and by about 0.3 e at most, in perchlorates, where our DFT code's match a calculation with all the electrons."}, "notes": ["Sites are numbered by element in the order of the structure's list, and are given only where an element's atoms differ by 0.05 e or more.", "A Bader charge is not an oxidation state: in a salt it's usually smaller, and in an alloy it also counts how the atoms share the space.", "Our own script averages the atoms' charges, and gives any maximum of the density on a bond between two like atoms of a non-metal or metalloid to those atoms.", "The values leave out spin–orbit coupling.", "The remaining notes are on the crystal's structure and ground state.", "The ground state's moments on neptunium are the spins alone, without the orbital moments that spin–orbit coupling brings. The real moments on neptunium, and their order, may be quite different, or they may vanish.", "r²SCAN+U can choose the wrong magnetic order, or give one to a crystal that really has none."], "values": {"mean_charges_e": {"Na": 0.88, "Li": 0.9, "Np": 2.17, "Br": -0.61}, "charges_of_unlike_sites_e": {"Br1": -0.64, "Br2": -0.45, "Br3": -0.53, "Br4": -0.81}, "mean_basin_volumes_Å3": {"Na": 10.2, "Li": 4.0, "Np": 18.7, "Br": 42.2}}, "structure": {"cell": {"a": 6.687, "b": 6.99, "c": 8.594, "alpha": 74.37, "beta": 92.62, "gamma": 79.01}, "sites": [["Na", "1a", 0, 0, 0], ["Li", "2i", 0.4516, 0.3615, 0.1607], ["Np", "1b", 0, 0, 0.5], ["Br", "2i", 0.0999, 0.2524, 0.2189], ["Br", "2i", 0.1473, 0.2148, 0.6751], ["Br", "2i", 0.3677, 0.7458, 0.5414], ["Br", "2i", 0.4016, 0.7364, 0.072]], "relaxed_in": "r²SCAN+U (U = 1 eV on Np)", "starting_structure": "a calculated one from the Alexandria database"}, "ground_state": {"method": "r²SCAN+U", "program": "our DFT code", "energy_above_hull_meV_per_atom": 105, "magnetic_order": "antiferromagnetic"}, "run_times": {"this_property": ["Our DFT code, r²SCAN+U single point with Bader charges (24 atoms, 60 k-points, spin-polarised): 2.2 min on 16 vCPUs (Intel Xeon)."]}}